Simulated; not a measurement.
{"formula": "Si5O(PO4)6", "space_group": "R-3", "property": "point defect", "of": {"defect": "N on O's site", "site": ["O", "18f", 0.0206, 0.8188, 0.4101]}, "method": {"name": "r²SCAN supercell at one k-point, searched from several starting structures in PBEsol, relaxed in VASP, given its energies by single points in our DFT code, corrected for its size, and set against HSE06's band edges", "program": "VASP 6.6.1 for the supercells' structures, with our DFT code for their energies, our DFT code for the band edges and the permittivity, and pydefect 0.10.1 for the correction", "known_error": "Twenty-four acceptors' levels were 0.26 eV from measured ones on average, and mostly too deep; formation energies were 0.5 eV off for Schottky and Frenkel pairs, nearly all in halides, and a like calculation of neutral oxygen vacancies was 0.8 eV off. All those tests but the oxygen vacancies' had VASP's energies for the supercells, and not our DFT code's. The cells weren't relaxed again in our DFT code, which would usually change the energies only slightly. A capture's relaxation and emission peak are more sensitive to that."}, "notes": ["Charges from +1 to −1 were calculated, in a supercell of 108 atoms whose images lie 9.3 Å apart. There, at one mean-value k-point, away from Γ, VASP relaxed ten defect structures with PBEsol, and then, with r²SCAN, the best at each charge that the defect held. A relaxation stops, often at its first step in the second functional, once it is predicted to gain under 4 meV more in the first or 8 meV in the second, and that gain is counted. One that runs out of steps may have up to 50 meV left. The size correction (after Kumagai and Oba) uses a static permittivity of 5.0 to 5.4 by axis. Of three sites it is on the one that is lowest at a charge of −1, by 0.65 and 0.95 eV in PBEsol. Its other charges were started only there, and on another site its levels may differ. Of the five sites that O has, only three were calculated.", "The remaining notes are on the crystal's structure and ground state.", "The gap in r²SCAN is typically 20 to 30% too narrow, by our tests."], "caution": "Some of these results are doubtful; see the notes after them.", "structure": {"cell": {"a": 7.868, "c": 24.196}, "sites": [["Si", "3a", 0, 0, 0], ["Si", "6c", 0, 0, 0.1799], ["Si", "6c", 0, 0, 0.4342], ["P", "18f", 0.0191, 0.2856, 0.9075], ["O", "3b", 0, 0, 0.5], ["O", "18f", 0.0206, 0.8188, 0.4101], ["O", "18f", 0.0647, 0.2092, 0.9593], ["O", "18f", 0.0804, 0.8742, 0.7783], ["O", "18f", 0.0828, 0.87, 0.1374]], "relaxed_in": "r²SCAN", "starting_structure": "a calculated one from the Materials Project"}, "values": {"host_band_gap_eV": 7.84, "stable_charges": [1, 0, -1], "transition_levels": [{"charges": "+1/0", "above_valence_band_eV": null, "below_conduction_band_eV": null}, {"charges": "0/-1", "above_valence_band_eV": 2.62, "below_conduction_band_eV": 5.22}], "formation_energy_with_fermi_level_at_valence_band_top_eV": {"+1": null, "0": 2.78, "-1": 5.4}, "formation_energy_with_fermi_level_in_mid_gap_eV": 1.48, "growth_for_these_energies": {"favours_the_defect": "most", "chemical_potentials_from_elements_at_0_K_eV": {"N": -1.03, "O": -3.23}, "in_equilibrium_with": ["N₂ gas at 1000 K and 1 bar", "elemental P", "solid SiO₂ from the Materials Project"]}, "unpaired_electrons": {"+1": null, "0": 1, "-1": 0}, "capture_of_a_carrier": {"charge_before": 0, "captures": "electron", "zero_phonon_line_eV": 5.22, "relaxation_energy_eV": 1.45, "mean_phonon_energy_meV": 106, "huang_rhys_factor": 13.8, "classical_barrier_to_nonradiative_capture_eV": 2.44, "emission_peak_if_radiative_eV": 3.77, "emission_width_at_300_K_eV": 0.94}}, "ground_state": {"method": "r²SCAN", "program": "our DFT code", "energy_above_hull_meV_per_atom": 0, "magnetic_order": "none"}, "notes_on_the_results": {"notes": ["Aligned by the mean electrostatic potential, HSE06's valence-band top lies 0.90 eV below r²SCAN's, and its conduction-band bottom 0.26 eV above r²SCAN's, whose gap is 6.69 eV with the supercell's settings. Unless it is said below, a deep level stays put while those edges move, so its depth changes by that edge's shift.", "The formation energies and levels are from single points in our DFT code with r²SCAN, at the same k-point, on the structures that VASP relaxed: the perfect cell's and the defect's at charges of +1, 0 and −1. The elements' energies are our DFT code's too, as the chemical potentials are. The structures, the spins, the orbitals that decide which states count and the relaxation that follows a capture are VASP's. So are r²SCAN's own gap and band edges above, and the energy by which the perfect crystal traps a carrier, which therefore compares only roughly with the energies here.", "At a charge of −1, it has 1 P at 1.54 Å and 1 Si at 1.61 Å, where O had 1 P at 1.57 Å and 1 Si at 1.62 Å. At a charge of 0, with one unpaired electron and 73% of the atoms' spin on one N, it has 1 P at 1.63 Å and 1 Si at 1.71 Å, where O had 1 P at 1.57 Å and 1 Si at 1.62 Å. At a charge of +1, it has 1 P at 1.60 Å and 1 Si at 1.71 Å, where O had 1 P at 1.57 Å and 1 Si at 1.62 Å.", "At a charge of 0 the defect can capture an electron from the conduction-band bottom, which frees 5.22 eV. The atoms then move, by 1.3 amu^½ Å in mass-weighted distance, and give 1.45 eV to phonons, so the emission peaks at 3.77 eV. Of that relaxation, 0.41 eV is the correction for the cell's size, mostly for the ions' polarisation beyond it. The motion and its forces are only those within the cell. By the forces that set off that motion, the phonons' mean energy is 106 meV, and so the Huang–Rhys factor is 14. That makes the band 0.92 eV wide at half its height in the cold, and 0.94 eV at 300 K. The two states' parabolas cross 2.4 eV up, which is the classical barrier to capture without light. Any error in HSE06's gap passes into these energies. Stiff modes rule the phonons' mean energy, so the Huang–Rhys factor is a lower bound. The electron is taken from its band's edge, though by this method it first traps itself in this crystal, by 1.28 eV, which would lower the zero-phonon line by as much. In our tests in GaN, this method's emission peaks were 0.15 to 0.9 eV too low.", "N₂ and O₂ are taken as no richer than at 1000 K and 1 bar, and all else is at 0 K. With the Fermi level less than 2.44 eV below the conduction-band bottom its energy is below zero, so it would form until it had pushed the Fermi level back.", "The level (+1/0) lies inside r²SCAN's own valence band, and would leave the gap if it moved with that edge to HSE06's. By this method, the last hole at a charge of +1 is bound hardly more deeply, if at all, than one that traps itself in the perfect crystal, which gains 0.84 eV with its self-interaction avoided. So it may belong or pass to the host, and that charge may not be stable. Only the nearest neighbours are listed, so longer bonds may be left out. HSE06 often makes so wide a gap too narrow, by a few tenths of an eV or, in the widest, by over 2 eV, so levels may lie further from one edge or both than is given, and one just inside the true gap may be missed. The edges' error also passes into the formation energies of charged states, and of those with a shallow or localised carrier.", "With two or more holes, this defect may have a lower structure than the search found, since the atoms around it can then bond or move in more ways than were tried. So the values that this is likeliest to change aren't given, and the others are for the structures that were found."]}, "run_times": {"this_property": ["Our DFT code, r²SCAN single point (36 atoms, 25 k-points): 10 s on 4 vCPUs (AMD EPYC).", "Our DFT code, HSE06 single point with band energies (36 atoms, 16 k-points, bands at 1 k-point): 66 s on 16 vCPUs (AMD EPYC).", "Our DFT code, r²SCAN single point with band energies (36 atoms, 4×4×4 k-mesh, bands at 4 k-points): 8 s on 16 vCPUs (AMD EPYC).", "Our DFT code, r²SCAN DFPT Γ-point phonons, permittivity and Born charges with their ground state (36 atoms, 25 k-points, further k-points of its own for the field's response): 82 s on 16 vCPUs (AMD EPYC).", "pydefect, finite-size charge corrections, 12 runs: 2 to 3 s each on 4 vCPUs (AMD EPYC), summing to 28 s.", "Our DFT code, r²SCAN single point, 4 runs (108 atoms, 1 k-point): from 14 s to 52 s (spin-polarised) on 4 vCPUs (Intel Xeon), summing to 2.1 min.", "Its runs, timed or not, include those on the perfect crystal, and any on an element, but not those behind its hull of competing phases."]}}